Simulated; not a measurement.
{"formula": "WO(PO4)", "space_group": "C2/c", "property": "magnetic ground state among collinear orders", "method": {"name": "r²SCAN+U (U = 3 eV on W)", "program": "dft", "known_error": "On oxides and halides with a U in our tests, it told rightly whether a magnet has a net moment or is an antiferromagnet in 158 of 184, missed measured ordered moments by 0.3 μB on average, and gave an order to 10 of 11 that really have none. Its competing phases and elements may have used any of our builds. Put on one zero, their energies agreed within 0.13 meV per atom in nine of ten, but about one magnetic run in fifty ended in another state."}, "notes": ["The moments are spins alone, and a site's is that within a sphere whose radius is about 0.4 of its atom's shortest bond. That holds only a third to three quarters of a 4d or 5d ion's spin.", "A label such as O1 counts that element's sites, in the structure's order.", "The values with spin–orbit coupling rest on a further run, with no atom moved and the spins started along c. All the others leave it out.", "The gap in r²SCAN+U may be too narrow, but a U on Mo or W can also open a gap in a crystal that is really a metal.", "The magnetic orders were compared without spin–orbit coupling, which is strong on W, and can change which is lowest.", "A U can give moments to a compound with one d electron that really has none, as it does the metal SrVO₃, and VO₂, whose ions really pair."], "caution": "Some of these results are doubtful; see the notes after them.", "structure": {"cell": {"a": 7.432, "b": 7.314, "c": 7.338, "beta": 120}, "sites": [["W", "4a", 0, 0, 0], ["P", "4e", 0, 0.3824, 0.25], ["O", "4e", 0, 0.9372, 0.25], ["O", "8f", 0.0069, 0.2605, 0.4236], ["O", "8f", 0.1898, 0.4921, 0.8417]], "relaxed_in": "r²SCAN+U (U = 3 eV on W)", "starting_structure": "a calculated one from the Materials Project"}, "values": {"magnetic_order": "antiferromagnetic", "kind_of_order_is_decided_in_this_method": true, "net_moment_μB_per_formula_unit": 0.0, "site_moments_μB": {"W": [0.44, -0.44], "O1": [0.04, -0.04]}, "with_spin_orbit": {"sizes_of_spin_moments_μB": {"W": 0.43}}, "without_it_on_the_same_k_points": {"sizes_of_spin_moments_μB": {"W": 0.44}}, "list_of_orders": [{"order": "the ground state's order (spins opposed in none of the W–W pairs at 3.67 Å, all at 5.19 Å and all at 5.21 Å)", "energy_meV_per_magnetic_atom": -7.8}, {"order": "spins opposed in none of the W–W pairs at 3.67 Å, half at 5.19 Å and half at 5.21 Å", "energy_meV_per_magnetic_atom": -4.3}, {"order": "spins opposed in half of the W–W pairs at 3.67 Å, half at 5.19 Å and all at 5.21 Å", "energy_meV_per_magnetic_atom": -3.5}, {"order": "spins opposed in half of the W–W pairs at 3.67 Å, half at 5.19 Å and half at 5.21 Å", "energy_meV_per_magnetic_atom": -1.1}, {"order": "spins opposed in all of the W–W pairs at 3.67 Å, none at 5.19 Å and all at 5.21 Å", "energy_meV_per_magnetic_atom": 0.0}, {"order": "parallel spins", "energy_meV_per_magnetic_atom": 0}]}, "ground_state": {"method": "r²SCAN+U", "program": "dft", "energy_above_hull_meV_per_atom": 15}, "notes_on_the_results": {"notes": ["By their coarse meshes of k-points, the list's energies can be several meV off.", "The crystal's relaxation began in space group P-1 with 14 atoms in the primitive cell, and ended within 0.03 Å of the higher symmetry of space group C2/c.", "The crystal lies 15 meV per atom above another structure of this formula, one from the Materials Project in space group P2_12_12_1.", "Spins are parallel out to 3.67 Å, and opposed in all of the W–W pairs at 5.20 Å and in all at 5.21 Å. The spins form alternating (010) layers, 3.7 Å apart. The pairs that O bridges at over 140° are W–O–W at 3.67 Å (152°), all parallel.", "This is the lowest state found from 15 collinear starts. The list's distances and energies, per W, are from rougher runs with fewer k-points, on the structure relaxed from parallel spins. With the two compared states relaxed and with the full k-points, this state lies 8.0 meV per W below parallel spins. The list leaves out further states, from +1.4 up.", "The electrons with a U may settle in several states, and this is the lowest that a search found in this cell."]}}